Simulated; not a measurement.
{"formula": "La7Sn3C2", "space_group": "Cmmm", "property": "orbital make-up of the electronic states", "method": {"name": "r²SCAN, with Löwdin's projections of the states", "program": "our DFT code", "known_error": "In our tests on 61 crystals, our DFT code and VASP agreed within 0.05 eV on a centre and 1 point on a share nine times in ten, but another choice of orbitals often changes a share by 10 to 60% of itself, and typically moves a centre by 0.1 eV, or by 0.3 for an early metal's d and 0.7 for a metal's p."}, "notes": ["Our DFT code projects the states on free atoms' orbitals, made orthogonal by Löwdin's method, and our own script averages over energy, so counts and shares are approximate.", "A shell's centre is the mean energy of the middle 80% of its filled states, over all its element's atoms, and its marks are the means around their 10% and 90% points. Its count includes its share of the bonds, so a formally empty shell has one too.", "Energies are from the Fermi level, and states are counted down to −12 eV, or −17 for La 5d, Sn 5s, Sn 5p and C 2p. A shell may have gaps between its marks, so its centre is a mean and needn't be a level. Weight in a distant band can pull a mark far out, and the centre too.", "Densities of states are of both spins, and are converged to about 5%, except beside narrow peaks and in dips. Those at the Fermi level are averaged over about 0.1 eV, so beside a steep edge they take in its tail.", "The rest of the states lies in shells that aren't named, such as most elements' outer s, or in no orbital, as between the atoms. Most metals' empty p shells aren't projected on, so their neighbours' counts and shares take in part of that weight.", "The d shell of La is wide enough to take in part of the neighbours' states, so its weight in the filled states and at the Fermi level can be too high.", "The f shell of La is empty in the free atom, so its count is mixed in from other states, and its weight in the filled states and at the Fermi level depends much on the projection.", "These states are calculated without spin–orbit coupling, which would split Sn 5p."], "structure": {"cell": {"a": 5.263, "b": 26.17, "c": 5.055}, "sites": [["La", "2a", 0, 0, 0], ["La", "4i", 0, 0.2013, 0], ["La", "4i", 0, 0.3966, 0], ["La", "4j", 0, 0.0956, 0.5], ["Sn", "2c", 0.5, 0, 0.5], ["Sn", "4j", 0, 0.3113, 0.5], ["C", "4i", 0, 0.1061, 0]], "relaxed_in": "r²SCAN", "starting_structure": "a calculated one from the Alexandria database"}, "values": {"filled_shells": {"La 5d": {"electrons_per_atom": 2.0, "centre_eV": null, "lower_mark_eV": null, "upper_mark_eV": -0.5}, "La 4f": {"electrons_per_atom": 0.2, "centre_eV": -1.39, "lower_mark_eV": -4.4, "upper_mark_eV": -0.3}, "Sn 5s": {"electrons_per_atom": 1.4, "centre_eV": -6.89, "lower_mark_eV": -7.2, "upper_mark_eV": -6.1}, "Sn 5p": {"electrons_per_atom": 3.0, "centre_eV": -1.59, "lower_mark_eV": -2.5, "upper_mark_eV": -0.6}, "C 2p": {"electrons_per_atom": 3.1, "centre_eV": -1.93, "lower_mark_eV": -3.0, "upper_mark_eV": -0.8}}, "states_at_the_fermi_level_per_eV_per_atom": 0.56, "mean_states_per_eV_per_atom_in_ranges_from_the_fermi_level": {"−1.5 to 0 eV": 0.74, "−0.3 to 0 eV": 0.4, "0 to 0.3 eV": 0.57, "0 to 1.5 eV": 0.93}, "shares_at_the_fermi_level_percent": {"La 5d": 68, "Sn 5p": 14, "La 4f": 8, "C 2p": 5, "Sn 5s": 1, "the rest": 5}, "states_at_the_fermi_level_per_eV_per_atom_of_its_element": {"La 5d": 0.65, "La 4f": 0.077, "Sn 5s": 0.024, "Sn 5p": 0.3, "C 2p": 0.15}}, "ground_state": {"method": "r²SCAN", "program": "our DFT code", "energy_above_hull_meV_per_atom": 48, "magnetic_order": "none"}, "notes_on_the_results": {"notes": ["Part of La 5d lies far down, among the s bands, which pull its lower mark down to −6.7 eV, and can pull its centre too, which comes out at −2.02 eV, so neither is given as a value.", "Within 1.5 eV of the Fermi level the density of states, per eV and atom and averaged over about 0.1 eV, is highest (1.51) at +1.30 eV. Within 1.5 eV of the Fermi level it is lowest (0.38) at −0.20 eV."]}, "run_times": {"this_property": ["Our DFT code, r²SCAN single point with density of states (12 atoms, 7×7×7 k-mesh, 13×13×13 k-mesh for the density of states): 82 s on 16 vCPUs (AMD EPYC)."]}}